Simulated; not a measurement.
{"material": "K₀.₅Na₀.₅Ta₀.₂₅Nb₀.₇₅O₃/K₀.₅Ag₀.₅Ta₀.₂₅Sb₀.₇₅O₃ on K₀.₅Na₀.₅Ta₀.₂₅Nb₀.₇₅O₃(001)", "family": "junctions of perovskite oxides", "design": {"substrate": "K0.5Na0.5Ta0.25Nb0.75O3", "face": "001", "first": "K0.5Na0.5Ta0.25Nb0.75O3", "second": "K0.5Ag0.5Ta0.25Sb0.75O3"}, "junction": "K₀.₅Na₀.₅Ta₀.₂₅Nb₀.₇₅O₃/K₀.₅Ag₀.₅Ta₀.₂₅Sb₀.₇₅O₃ on K₀.₅Na₀.₅Ta₀.₂₅Nb₀.₇₅O₃(001)", "structure": "perovskite", "substrate": "K₀.₅Na₀.₅Ta₀.₂₅Nb₀.₇₅O₃", "face": "(001)", "method": {"program": "dft", "version": "0.2.0 for most permittivities and relaxations of superlattices", "settings": "PAW at 520 eV. Each layer is relaxed in r²SCAN as a strained bulk crystal. Its band edges are those of a dielectric-dependent hybrid, which is PBE0 with its share of exact exchange set once to the inverse of the layer's electronic permittivity in r²SCAN. r²SCAN adds the shifts from a finer k-mesh and from spin–orbit coupling. The potentials at the atoms of an r²SCAN superlattice line up the two layers, whose middles are held while the interfaces relax, and the barriers are the mean of its two interfaces'."}, "check_against_measurements": {"summary": "The barrier for holes was compared with five measured junctions (Schafranek et al., 2011; Treske et al., 2015; Baniecki et al., 2017; Kim et al., 2019; Hoffmann et al., 2026), which are too few for a verdict. Two of the five are photoemission values that their authors think 0.3 and 0.4 eV too small, and two more junctions were left out since laboratories disagree. Its mean error was 0.58 eV in a value, more than the measured values' mean size of 0.34 eV, and 0.43 eV in a change between two junctions, which beats predicting no change (0.73 eV) only through one of the five. Two barriers calculated as 1.1 eV were measured as 0.16 and 0.30 eV, and one calculated as −0.54 eV as 0.15 eV. HSE06, which hadn't been chosen beforehand, did better on the same five, with 0.37 eV in a value and 0.16 eV in a change. The barrier for electrons did worse than predicting no change, with a mean error of 1.2 eV on six junctions, whose values were derived from valence offsets and gaps, or from tunnelling fits that their authors call underestimates (Kim et al., 2017 and 2019; Cho et al., 2021). Alloys and the gaps are unchecked.", "properties": {"barrier for holes": {"bar": "missed, with too few cases, an error in a change of 0.43 eV, against a bar of 0.35 and 0.73 for predicting no change, and an error in a value of 0.58 eV, against a bar of 0.17", "least_change_taken_as_resolved": "0.75 eV"}}, "failed": {"barrier for electrons": "an error in a change of 0.83 eV, against a bar of 0.13 and 0.27 for predicting no change"}}, "warnings": "An alloy is one small ordered cell, the interfaces are undoped, and the atoms don't vibrate. Whether a layer could be grown, or would relax its strain, separate or take another structure, is untested. Each bulk layer keeps a centre of inversion, so a ferroelectric is calculated unpolarised. The superlattice's free planes can polarise. In five junctions with a titanate, barring their moves in the plane changed the r²SCAN line-up by up to 0.05 eV. Relaxed in the DFT code's r²SCAN, eleven alloys' lattice constants lay from 0.1% below to 0.8% above the interpolated ones, so an alloy's strains can be out by that much. Two B cations in equal amounts are in rock-salt order, whose gap may be far from a random alloy's. The layers share an AO plane at one interface and a BO₂ plane at the other, and the barriers are the mean of the two. Those planes leave no charge even where the cations' valences differ, so any electron gas is left out.", "definitions": "The barrier for electrons is the second layer's conduction edge less the first's, and that for holes is the first's valence edge less the second's. Of the four methods, the last is the result, and the only one that the check against measurements speaks of. The substrate only sets the lattice in the plane. Strain is positive under tension, against a lattice that in an alloy is interpolated linearly between calculated ones.", "barriers_from_the_first_layer_into_the_second_eV": {"r²SCAN": {"electrons": -0.275, "holes": -0.466}, "HSE06": {"electrons": -0.349, "holes": -0.22}, "dielectric-dependent hybrid": {"electrons": -0.293, "holes": -0.07}, "that hybrid with spin–orbit coupling": {"electrons": -0.269, "holes": -0.129}}, "calculated_alignment": "straddling (type I)", "layers": [{"material": "K₀.₅Na₀.₅Ta₀.₂₅Nb₀.₇₅O₃", "is_an_ordered_model_of_an_alloy": true, "strains_along_the_cell_vectors_in_the_plane_percent": [0.0, 0.0], "principal_strains_in_the_plane_percent": [0.0, 0.0], "strain_along_the_growth_percent": 0.99, "mean_bonds_A": {"Ta–O": 1.978, "Nb–O": 1.979}, "mean_B_O_B_angles_degrees": {"in the plane": 173.6, "across the plane": 174.2}, "electronic_permittivity_r2scan": 5.36, "share_of_exact_exchange": 0.187, "orbitals_of_the_edges_r2scan": {"valence": {"O 2p": 0.996}, "conduction": {"Ta 5d": 0.009, "Nb 4d": 0.988}}, "gap_eV": {"r²SCAN": 2.117, "HSE06": 3.011, "dielectric-dependent hybrid": 3.221, "that hybrid with spin–orbit coupling": 3.202}, "structure_before_relaxing_A": {"symbols": ["O", "O", "O", "O", "O", "O", "O", "O", "O", "O", "O", "O", "Ta", "Nb", "Nb", "Nb", "K", "Na", "K", "Na"], "cell": [[5.57, 0.0, 0.0], [0.0, 5.57, 0.0], [0.0, 0.0, 7.878]], "positions": [[1.25325, 1.53175, -0.196929], [4.03825, 1.25325, 0.196929], [1.53175, 4.31675, -0.196929], [4.31675, 4.03825, 0.196929], [0.278529, 0.0, 1.9695], [2.506471, 2.785, 1.9695], [1.25325, 1.53175, 4.135929], [4.03825, 1.25325, 3.742071], [1.53175, 4.31675, 4.135929], [4.31675, 4.03825, 3.742071], [-0.278529, 0.0, 5.9085], [3.063529, 2.785, 5.9085], [0.0, 0.0, 0.0], [2.785, 2.785, 0.0], [0.0, 0.0, 3.939], [2.785, 2.785, 3.939], [2.785, 0.0, 1.9695], [0.0, 2.785, 1.9695], [2.785, 0.0, 5.9085], [0.0, 2.785, 5.9085]]}, "structure_after_relaxing_A": {"symbols": ["O", "O", "O", "O", "O", "O", "O", "O", "O", "O", "O", "O", "Ta", "Nb", "Nb", "Nb", "K", "Na", "K", "Na"], "cell": [[5.57, 0.0, 0.0], [0.0, 5.57, 0.0], [4.2e-05, -1.4e-05, 7.956386]], "positions": [[1.321965, 1.461941, 7.8559], [4.132317, 1.346985, -0.000399], [1.437725, 4.223001, 7.956785], [4.248077, 4.108045, 0.100486], [0.05631, 0.083934, 1.987298], [2.70139, 2.728331, 1.989917], [1.309282, 1.475154, 4.079113], [4.120899, 1.335186, 3.978412], [1.449143, 4.2348, 3.977974], [4.260759, 4.094832, 3.877273], [5.513732, -0.083948, 5.969089], [2.868652, 2.841655, 5.966469], [0.0, -0.0, -0.0], [2.785, 2.785, -0.0], [2.1e-05, -7e-06, 3.978193], [2.785021, 2.784993, 3.978193], [2.793777, -0.008848, 1.990548], [0.013587, 2.771133, 1.993837], [2.776265, 0.008835, 5.965838], [-0.013546, 2.798853, 5.962549]]}}, {"material": "K₀.₅Ag₀.₅Ta₀.₂₅Sb₀.₇₅O₃", "is_an_ordered_model_of_an_alloy": true, "strains_along_the_cell_vectors_in_the_plane_percent": [-0.04, -0.04], "principal_strains_in_the_plane_percent": [-0.04, -0.04], "strain_along_the_growth_percent": 0.08, "mean_bonds_A": {"Ta–O": 1.983, "Sb–O": 1.988}, "mean_B_O_B_angles_degrees": {"in the plane": 166.8, "across the plane": 165.3}, "electronic_permittivity_r2scan": 4.62, "share_of_exact_exchange": 0.217, "orbitals_of_the_edges_r2scan": {"valence": {"O 2p": 0.387, "Ag 4d": 0.609}, "conduction": {"O 2s": 0.201, "O 2p": 0.308, "Ta 6s": 0.027, "Ta 5d": 0.007, "Sb 5s": 0.379, "K 4s": 0.026, "Ag 5s": 0.038, "Ag 4d": 0.009}}, "gap_eV": {"r²SCAN": 1.376, "HSE06": 2.442, "dielectric-dependent hybrid": 2.859, "that hybrid with spin–orbit coupling": 2.804}, "structure_before_relaxing_A": {"symbols": ["O", "O", "O", "O", "O", "O", "O", "O", "O", "O", "O", "O", "Ta", "Sb", "Sb", "Sb", "K", "Ag", "K", "Ag"], "cell": [[5.57, 0.0, 0.0], [0.0, 5.57, 0.0], [0.0, 0.0, 7.882698]], "positions": [[1.25325, 1.53175, -0.197042], [4.03825, 1.25325, 0.197042], [1.53175, 4.31675, -0.197042], [4.31675, 4.03825, 0.197042], [0.278535, 0.0, 1.970674], [2.506465, 2.785, 1.970674], [1.25325, 1.53175, 4.138391], [4.03825, 1.25325, 3.744306], [1.53175, 4.31675, 4.138391], [4.31675, 4.03825, 3.744306], [-0.278535, 0.0, 5.912023], [3.063535, 2.785, 5.912023], [0.0, 0.0, 0.0], [2.785, 2.785, 0.0], [0.0, 0.0, 3.941349], [2.785, 2.785, 3.941349], [2.785, 0.0, 1.970674], [0.0, 2.785, 1.970674], [2.785, 0.0, 5.912023], [0.0, 2.785, 5.912023]]}, "structure_after_relaxing_A": {"symbols": ["O", "O", "O", "O", "O", "O", "O", "O", "O", "O", "O", "O", "Ta", "Sb", "Sb", "Sb", "K", "Ag", "K", "Ag"], "cell": [[5.57, 0.0, 0.0], [0.0, 5.57, 0.0], [-0.00045, 0.000236, 7.88725]], "positions": [[1.347966, 1.443421, 7.685412], [4.12469, 1.343973, 0.048322], [1.444861, 4.226263, 7.838928], [4.221584, 4.126814, 0.201837], [0.139373, 0.147832, 1.97764], [2.498859, 2.676797, 1.977192], [1.223952, 1.565674, 4.228568], [4.011045, 1.227795, 3.890233], [1.558506, 4.34244, 3.997017], [4.345598, 4.004562, 3.658681], [5.430178, -0.147596, 5.90961], [3.070692, 2.893438, 5.910058], [-0.0, 0.0, -0.0], [2.785, 2.785, -0.0], [-0.000225, 0.000118, 3.943625], [2.784775, 2.785118, 3.943625], [2.790623, -0.028869, 1.952516], [0.011428, 2.762815, 1.969414], [2.778928, 0.029105, 5.934733], [-0.011877, 2.807421, 5.917836]]}}], "superlattice": {"thicknesses_A": {"K₀.₅Ag₀.₅Ta₀.₂₅Sb₀.₇₅O₃": 21.7, "K₀.₅Na₀.₅Ta₀.₂₅Nb₀.₇₅O₃": 25.9}, "atoms_held": [1, 3, 6, 8, 11, 14, 17, 20, 23, 26, 29, 31, 34, 36, 39, 42, 45, 48, 51, 53, 56, 59, 63, 66, 70, 73, 76, 79, 82, 85, 89, 92, 95, 98, 102, 105, 108, 111, 115, 118], "structure_before_relaxing_A": {"symbols": ["O", "O", "O", "O", "O", "O", "O", "O", "O", "O", "O", "O", "O", "O", "O", "O", "O", "O", "O", "O", "O", "O", "O", "O", "O", "O", "O", "O", "O", "O", "O", "O", "O", "Ta", "Ta", "Ta", "Sb", "Sb", "Sb", "Sb", "Sb", "Sb", "Sb", "Sb", "K", "K", "K", "Ag", "Ag", "Ag", "K", "K", "Ag", "Ag", "Ag", "O", "O", "O", "O", "O", "O", "O", "O", "O", "O", "O", "O", "O", "O", "O", "O", "O", "O", "O", "O", "O", "O", "O", "O", "O", "O", "O", "O", "O", "O", "O", "O", "O", "O", "O", "O", "O", "O", "O", "Ta", "Ta", "Ta", "Nb", "Nb", "Nb", "Nb", "Nb", "Nb", "Nb", "Nb", "Nb", "Nb", "K", "K", "K", "Na", "Na", "Na", "K", "K", "K", "K", "Na", "Na", "Na"], "cell": [[5.57, 0.0, 0.0], [0.0, 5.57, 0.0], [-0.001101, 0.000604, 47.548192]], "positions": [[1.347315, 1.443789, 47.346354], [1.347966, 1.443421, 7.685412], [1.347516, 1.443657, 15.572662], [4.12424, 1.344209, 7.935572], [4.12379, 1.344445, 15.822822], [1.44421, 4.226631, 47.49987], [1.444861, 4.226263, 7.838928], [1.444411, 4.226499, 15.726178], [4.221134, 4.12705, 8.089087], [4.220684, 4.127286, 15.976337], [0.139373, 0.147832, 1.97764], [0.138923, 0.148068, 9.86489], [0.138473, 0.148304, 17.75214], [2.498859, 2.676797, 1.977192], [2.498409, 2.677033, 9.864442], [2.497959, 2.677269, 17.751692], [1.223952, 1.565674, 4.228568], [1.223502, 1.56591, 12.115818], [1.223052, 1.566146, 20.003068], [4.011045, 1.227795, 3.890233], [4.010595, 1.228031, 11.777483], [4.010145, 1.228267, 19.664733], [1.558506, 4.34244, 3.997017], [1.558056, 4.342676, 11.884267], [1.557606, 4.342912, 19.771517], [4.345598, 4.004562, 3.658681], [4.345148, 4.004798, 11.545931], [4.344698, 4.005034, 19.433181], [5.430178, 5.422404, 5.90961], [5.429728, 5.42264, 13.79686], [3.070692, 2.893438, 5.910058], [3.070242, 2.893674, 13.797308], [3.069792, 2.89391, 21.684558], [-0.0, 0.0, 0.0], [5.56955, 0.000236, 7.88725], [5.5691, 0.000472, 15.7745], [2.78455, 2.785236, 7.88725], [2.7841, 2.785472, 15.7745], [5.569775, 0.000118, 3.943625], [5.569325, 0.000354, 11.830875], [5.568875, 0.00059, 19.718125], [2.784775, 2.785118, 3.943625], [2.784325, 2.785354, 11.830875], [2.783875, 2.78559, 19.718125], [2.790623, 5.541131, 1.952516], [2.790173, 5.541367, 9.839766], [2.789723, 5.541603, 17.727016], [0.011428, 2.762815, 1.969414], [0.010978, 2.763051, 9.856664], [0.010528, 2.763287, 17.743914], [2.778928, 0.029105, 5.934733], [2.778478, 0.029341, 13.821983], [5.558123, 2.807421, 5.917836], [5.557673, 2.807657, 13.805086], [5.557223, 2.807893, 21.692336], [1.320696, 1.4626, 23.578548], [1.320738, 1.462586, 31.534934], [1.32078, 1.462572, 39.49132], [4.13109, 1.34763, 23.678635], [4.131132, 1.347616, 31.635021], [4.131174, 1.347602, 39.591407], [4.131216, 1.347588, 47.547793], [1.436456, 4.22366, 23.679433], [1.436498, 4.223646, 31.635819], [1.43654, 4.223632, 39.592205], [4.24685, 4.10869, 23.77952], [4.246892, 4.108676, 31.735906], [4.246934, 4.108662, 39.692292], [4.248077, 4.108045, 0.100486], [0.055083, 0.084579, 25.666332], [0.055125, 0.084565, 33.622718], [0.055167, 0.084551, 41.579104], [2.700163, 2.728976, 25.668951], [2.700205, 2.728962, 33.625337], [2.700247, 2.728948, 41.581723], [1.308055, 1.475799, 27.758147], [1.308097, 1.475785, 35.714533], [1.308139, 1.475771, 43.670919], [4.119672, 1.335831, 27.657446], [4.119714, 1.335817, 35.613832], [4.119756, 1.335803, 43.570218], [1.447916, 4.235445, 27.657008], [1.447958, 4.235431, 35.613394], [1.448, 4.235417, 43.56978], [4.259532, 4.095477, 27.556307], [4.259574, 4.095463, 35.512693], [4.259616, 4.095449, 43.469079], [5.512463, 5.486711, 21.691737], [5.512505, 5.486697, 29.648123], [5.512547, 5.486683, 37.604509], [5.512589, 5.486669, 45.560895], [2.867425, 2.8423, 29.645503], [2.867467, 2.842286, 37.601889], [2.867509, 2.842272, 45.558275], [5.568773, 0.000645, 23.679034], [5.568815, 0.000631, 31.63542], [5.568857, 0.000617, 39.591806], [2.783773, 2.785645, 23.679034], [2.783815, 2.785631, 31.63542], [2.783857, 2.785617, 39.591806], [2.785, 2.785, -0.0], [5.568794, 0.000638, 27.657227], [5.568836, 0.000624, 35.613613], [5.568878, 0.00061, 43.569999], [2.783794, 2.785638, 27.657227], [2.783836, 2.785624, 35.613613], [2.783878, 2.78561, 43.569999], [2.79255, 5.561797, 25.669582], [2.792592, 5.561783, 33.625968], [2.792634, 5.561769, 41.582354], [0.01236, 2.771778, 25.672871], [0.012402, 2.771764, 33.629257], [0.012444, 2.77175, 41.585643], [2.774996, 0.009494, 21.688486], [2.775038, 0.00948, 29.644872], [2.77508, 0.009466, 37.601258], [2.775122, 0.009452, 45.557644], [5.555227, 2.799498, 29.641583], [5.555269, 2.799484, 37.597969], [5.555311, 2.79947, 45.554355]]}, "structure_after_relaxing_A": {"symbols": ["O", "O", "O", "O", "O", "O", "O", "O", "O", "O", "O", "O", "O", "O", "O", "O", "O", "O", "O", "O", "O", "O", "O", "O", "O", "O", "O", "O", "O", "O", "O", "O", "O", "Ta", "Ta", "Ta", "Sb", "Sb", "Sb", "Sb", "Sb", "Sb", "Sb", "Sb", "K", "K", "K", "Ag", "Ag", "Ag", "K", "K", "Ag", "Ag", "Ag", "O", "O", "O", "O", "O", "O", "O", "O", "O", "O", "O", "O", "O", "O", "O", "O", "O", "O", "O", "O", "O", "O", "O", "O", "O", "O", "O", "O", "O", "O", "O", "O", "O", "O", "O", "O", "O", "O", "O", "Ta", "Ta", "Ta", "Nb", "Nb", "Nb", "Nb", "Nb", "Nb", "Nb", "Nb", "Nb", "Nb", "K", "K", "K", "Na", "Na", "Na", "K", "K", "K", "K", "Na", "Na", "Na"], "cell": [[5.57, 0.0, 0.0], [0.0, 5.57, 0.0], [-0.001101, 0.000604, 47.548192]], "positions": [[1.336219, 1.447434, 47.351149], [1.347966, 1.443421, 7.685412], [1.348672, 1.442661, 15.577044], [4.12424, 1.344209, 7.935572], [4.124292, 1.344592, 15.81849], [1.438795, 4.226121, 47.494154], [1.444861, 4.226263, 7.838928], [1.443839, 4.225374, 15.731985], [4.221134, 4.12705, 8.089087], [4.220226, 4.12742, 15.975393], [0.119682, 0.160464, 1.973699], [0.138923, 0.148068, 9.86489], [0.125238, 0.150391, 17.754803], [2.600984, 2.689666, 1.979278], [2.498409, 2.677033, 9.864442], [2.511866, 2.672988, 17.753796], [1.21201, 1.579757, 4.210781], [1.223502, 1.56591, 12.115818], [1.202314, 1.576977, 19.994415], [4.001524, 1.213747, 3.906138], [4.010595, 1.228031, 11.777483], [3.997483, 1.216678, 19.701008], [1.570174, 4.352605, 3.968282], [1.558056, 4.342676, 11.884267], [1.567436, 4.358144, 19.758359], [4.36487, 3.993897, 3.669573], [4.345148, 4.004798, 11.545931], [4.357368, 3.989596, 19.458872], [5.439586, 5.420372, 5.909876], [5.429728, 5.42264, 13.79686], [3.062041, 2.897154, 5.910983], [3.070242, 2.893674, 13.797308], [2.963832, 2.87907, 21.689056], [0.004212, 0.004046, -0.01532], [5.56955, 0.000236, 7.88725], [5.568546, 0.000373, 15.776944], [2.78455, 2.785236, 7.88725], [2.784967, 2.785112, 15.774916], [5.571591, 0.002343, 3.942477], [5.569325, 0.000354, 11.830875], [5.565962, -0.002218, 19.724651], [2.789761, 2.784613, 3.946622], [2.784325, 2.785354, 11.830875], [2.777348, 2.785334, 19.72087], [2.808472, 5.540128, 1.926914], [2.790173, 5.541367, 9.839766], [2.792411, 5.542788, 17.730906], [0.021332, 2.76964, 1.953784], [0.010978, 2.763051, 9.856664], [0.0096, 2.760933, 17.74823], [2.776454, 0.027802, 5.934014], [2.778478, 0.029341, 13.821983], [5.559727, 2.809588, 5.918833], [5.557673, 2.807657, 13.805086], [5.542507, 2.795333, 21.714863], [1.332362, 1.450822, 23.57174], [1.320738, 1.462586, 31.534934], [1.317835, 1.465727, 39.482388], [4.130197, 1.345506, 23.724842], [4.131132, 1.347616, 31.635021], [4.128265, 1.345633, 39.591722], [4.12888, 1.346223, 47.514009], [1.439945, 4.225144, 23.70675], [1.436498, 4.223646, 31.635819], [1.439205, 4.226948, 39.590381], [4.232766, 4.121926, 23.863958], [4.246892, 4.108676, 31.735906], [4.249625, 4.106293, 39.699216], [4.238435, 4.1178, 0.103113], [0.074062, 0.102541, 25.665996], [0.055125, 0.084565, 33.622718], [0.065394, 0.096131, 41.577383], [2.671966, 2.715725, 25.667775], [2.700205, 2.728962, 33.625337], [2.685485, 2.721893, 41.580087], [1.309274, 1.473379, 27.774977], [1.308097, 1.475785, 35.714533], [1.307737, 1.476822, 43.689717], [4.121213, 1.339763, 27.654944], [4.119714, 1.335817, 35.613832], [4.119806, 1.334586, 43.56081], [1.443254, 4.232715, 27.661615], [1.447958, 4.235431, 35.613394], [1.449527, 4.235457, 43.568422], [4.254874, 4.098517, 27.540128], [4.259574, 4.095463, 35.512693], [4.261888, 4.093688, 43.441944], [5.452453, 5.411984, 21.696204], [5.507196, 5.482021, 29.647115], [5.512547, 5.486683, 37.604509], [5.489767, 5.464986, 45.555152], [2.874192, 2.845483, 29.644377], [2.867467, 2.842286, 37.601889], [2.90032, 2.857528, 45.553072], [5.558942, -0.005412, 23.686394], [5.568815, 0.000631, 31.63542], [5.569489, 0.001758, 39.591272], [2.784029, 2.788989, 23.687758], [2.783815, 2.785631, 31.63542], [2.782752, 2.785475, 39.591421], [2.778103, 2.780076, -0.015427], [5.567803, 0.001674, 27.656537], [5.568836, 0.000624, 35.613613], [5.569524, -0.000513, 43.56641], [2.780544, 2.78542, 27.657168], [2.783836, 2.785624, 35.613613], [2.786344, 2.78546, 43.566634], [2.787311, 5.563358, 25.682125], [2.792592, 5.561783, 33.625968], [2.794062, 5.560434, 41.579586], [0.012631, 2.764062, 25.664676], [0.012402, 2.771764, 33.629257], [0.015818, 2.768594, 41.586575], [2.759195, 0.028683, 21.742359], [2.774391, 0.009927, 29.644535], [2.77508, 0.009466, 37.601258], [2.778251, 0.007809, 45.53937], [5.552088, 2.801671, 29.63895], [5.555269, 2.799484, 37.597969], [5.549283, 2.805315, 45.554881]]}}, "run_times": ["r²SCAN relaxation of a strained layer in the DFT code, 4 runs (20 atoms): 32 to 67 s each on 16 vCPUs (AMD EPYC).", "r²SCAN bands and permittivity of a strained layer in the DFT code, 2 runs (20 atoms): 71 to 90 s each on 16 vCPUs (AMD EPYC).", "r²SCAN, HSE06, dielectric-dependent hybrid and spin–orbit levels of a strained layer in the DFT code, 2 runs (20 atoms): 132 to 139 s each on 16 vCPUs (AMD EPYC).", "r²SCAN relaxation of the superlattice (120 atoms): 167 s on 16 vCPUs (AMD EPYC)."]}